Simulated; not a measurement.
{"formula": "Sr3ZnIrO6", "space_group": "C2/c", "property": "infrared spectrum", "method": {"name": "PBEsol+U (U = 2.5 eV on Ir), from the harmonic vibrations at Γ and the Born charges", "program": "dft", "known_error": "In our tests of r²SCAN on 200 measured infrared and Raman lines of 41 crystals, half of the frequencies were within 1.6% and nine in ten within 7%, soft ones worst, but no intensity was compared with a measurement; none of those tests was on a magnet or was in PBEsol+U."}, "notes": ["By symmetry, the optical modes are 14Ag + 16Bg, seen in Raman spectra alone; and 16Au + 17Bu, seen in infrared spectra alone.", "The lines are at their harmonic, transverse frequencies. Stability away from Γ wasn't calculated. Intensities are areas, averaged over directions and for a mole of the formula as it's written. A relative one has the largest as 100, and is null where symmetry forbids the line. Brackets give the direction of the field that is absorbed. Only the main shares of the kinetic energy are given. A line with no motion named may still stretch bonds.", "The remaining notes are on the crystal's structure and ground state.", "The ground state's two gaps alone don't show whether spin–orbit coupling has inverted the bands.", "The magnetic orders were compared without spin–orbit coupling, which is strong on Ir, and can change which is lowest.", "r²SCAN can choose the wrong magnetic order, or give one to a crystal that really has none."], "caution": "Some of these results are doubtful; see the notes after them.", "values": {"infrared_active_lines": 33, "strongest_line_cm-1": 573, "its_intensity_km_per_mol": 933, "total_intensity_km_per_mol": 6904, "highest_polar_longitudinal_frequency_cm-1": 634, "lines": [{"frequency_cm-1": 77, "symmetry": "Bg", "relative_intensity": null, "raman_active": true, "kinetic_energy": "Zn 53%, Sr 29%, O 18%"}, {"frequency_cm-1": 90, "symmetry": "Bu (⊥ b)", "relative_intensity": 7, "raman_active": false, "kinetic_energy": "Zn 68%"}, {"frequency_cm-1": 99, "symmetry": "Ag", "relative_intensity": null, "raman_active": true, "kinetic_energy": "Zn 67%, Sr 27%"}, {"frequency_cm-1": 111, "symmetry": "Bg", "relative_intensity": null, "raman_active": true, "kinetic_energy": "Sr 87%"}, {"frequency_cm-1": 111, "symmetry": "Au (∥ b)", "relative_intensity": 2, "raman_active": false, "kinetic_energy": "Sr 55%, Zn 25%, Ir 16%"}, {"frequency_cm-1": 113, "symmetry": "Bu (⊥ b)", "relative_intensity": 2, "raman_active": false, "kinetic_energy": "Ir 52%, Sr 36%"}, {"frequency_cm-1": 119, "symmetry": "Bu (⊥ b)", "relative_intensity": 1, "raman_active": false, "kinetic_energy": "Sr 92%"}, {"frequency_cm-1": 120, "symmetry": "Au (∥ b)", "relative_intensity": 5, "raman_active": false, "kinetic_energy": "Sr 44%, Zn 32%, Ir 20%"}, {"frequency_cm-1": 121, "symmetry": "Ag", "relative_intensity": null, "raman_active": true, "kinetic_energy": "Sr 97%"}, {"frequency_cm-1": 122, "symmetry": "Bu (⊥ b)", "relative_intensity": 6, "raman_active": false, "kinetic_energy": "Sr 65%, Ir 23%"}, {"frequency_cm-1": 122, "symmetry": "Bg", "relative_intensity": null, "raman_active": true, "kinetic_energy": "Sr 83%"}, {"frequency_cm-1": 125, "symmetry": "Au (∥ b)", "relative_intensity": 2, "raman_active": false, "kinetic_energy": "Ir 59%, Sr 16%"}, {"frequency_cm-1": 126, "symmetry": "Ag", "relative_intensity": null, "raman_active": true, "kinetic_energy": "Sr 86%"}, {"frequency_cm-1": 137, "symmetry": "Bu (⊥ b)", "relative_intensity": 11, "raman_active": false, "kinetic_energy": "Sr 55%, Ir 22%, Zn 16%"}, {"frequency_cm-1": 139, "symmetry": "Bg", "relative_intensity": null, "raman_active": true, "kinetic_energy": "Sr 48%, Zn 35%, O 17%"}, {"frequency_cm-1": 147, "symmetry": "Au (∥ b)", "relative_intensity": 1, "raman_active": false, "kinetic_energy": "Ir 47%, Sr 43%"}, {"frequency_cm-1": 151, "symmetry": "Ag", "relative_intensity": null, "raman_active": true, "kinetic_energy": "Sr 77%, O 19%"}, {"frequency_cm-1": 162, "symmetry": "Bg", "relative_intensity": null, "raman_active": true, "kinetic_energy": "Sr 72%, Zn 16%"}, {"frequency_cm-1": 167, "symmetry": "Bu (⊥ b)", "relative_intensity": 25, "raman_active": false, "kinetic_energy": "Sr 62%, Ir 21%"}, {"frequency_cm-1": 167, "symmetry": "Au (∥ b)", "relative_intensity": 32, "raman_active": false, "kinetic_energy": "Sr 56%, Ir 22%"}, {"frequency_cm-1": 170, "symmetry": "Bg", "relative_intensity": null, "raman_active": true, "kinetic_energy": "O 50%, Sr 45%"}, {"frequency_cm-1": 171, "symmetry": "Ag", "relative_intensity": null, "raman_active": true, "kinetic_energy": "Sr 68%, O 32%"}, {"frequency_cm-1": 177, "symmetry": "Bg", "relative_intensity": null, "raman_active": true, "kinetic_energy": "O 47%, Sr 35%, Zn 18%"}, {"frequency_cm-1": 181, "symmetry": "Au (∥ b)", "relative_intensity": 8, "raman_active": false, "kinetic_energy": "Sr 80%"}, {"frequency_cm-1": 184, "symmetry": "Bu (⊥ b)", "relative_intensity": 22, "raman_active": false, "kinetic_energy": "Sr 76%"}, {"frequency_cm-1": 190, "symmetry": "Ag", "relative_intensity": null, "raman_active": true, "kinetic_energy": "O 73%, Sr 25%"}, {"frequency_cm-1": 191, "symmetry": "Au (∥ b)", "relative_intensity": 0, "raman_active": false, "kinetic_energy": "Sr 60%, Ir 32%"}, {"frequency_cm-1": 194, "symmetry": "Bg", "relative_intensity": null, "raman_active": true, "kinetic_energy": "Sr 71%, O 23%"}, {"frequency_cm-1": 207, "symmetry": "Bg", "relative_intensity": null, "raman_active": true, "kinetic_energy": "O 76%, Sr 20%"}, {"frequency_cm-1": 219, "symmetry": "Ag", "relative_intensity": null, "raman_active": true, "kinetic_energy": "O 98%"}, {"frequency_cm-1": 219, "symmetry": "Bu (⊥ b)", "relative_intensity": 55, "raman_active": false, "kinetic_energy": "Zn 52%, O 25%, Ir 16%"}, {"frequency_cm-1": 236, "symmetry": "Ag", "relative_intensity": null, "raman_active": true, "kinetic_energy": "O 74%", "motion": "stretches Zn–O"}, {"frequency_cm-1": 243, "symmetry": "Bg", "relative_intensity": null, "raman_active": true, "kinetic_energy": "O 58%, Zn 33%"}, {"frequency_cm-1": 260, "symmetry": "Bu (⊥ b)", "relative_intensity": 2, "raman_active": false, "kinetic_energy": "O 95%"}, {"frequency_cm-1": 273, "symmetry": "Bu (⊥ b)", "relative_intensity": 3, "raman_active": false, "kinetic_energy": "O 85%", "motion": "stretches Zn–O"}, {"frequency_cm-1": 284, "symmetry": "Au (∥ b)", "relative_intensity": 2, "raman_active": false, "kinetic_energy": "O 98%"}, {"frequency_cm-1": 298, "symmetry": "Au (∥ b)", "relative_intensity": 0, "raman_active": false, "kinetic_energy": "O 98%"}, {"frequency_cm-1": 309, "symmetry": "Au (∥ b)", "relative_intensity": 55, "raman_active": false, "kinetic_energy": "O 86%"}, {"frequency_cm-1": 310, "symmetry": "Bg", "relative_intensity": null, "raman_active": true, "kinetic_energy": "O 96%"}, {"frequency_cm-1": 317, "symmetry": "Bu (⊥ b)", "relative_intensity": 18, "raman_active": false, "kinetic_energy": "O 82%"}, {"frequency_cm-1": 339, "symmetry": "Ag", "relative_intensity": null, "raman_active": true, "kinetic_energy": "O 98%"}, {"frequency_cm-1": 344, "symmetry": "Au (∥ b)", "relative_intensity": 0, "raman_active": false, "kinetic_energy": "O 95%"}, {"frequency_cm-1": 344, "symmetry": "Bg", "relative_intensity": null, "raman_active": true, "kinetic_energy": "O 89%", "motion": "stretches Zn–O"}, {"frequency_cm-1": 345, "symmetry": "Ag", "relative_intensity": null, "raman_active": true, "kinetic_energy": "O 99%"}, {"frequency_cm-1": 347, "symmetry": "Bu (⊥ b)", "relative_intensity": 60, "raman_active": false, "kinetic_energy": "O 89%"}, {"frequency_cm-1": 371, "symmetry": "Bg", "relative_intensity": null, "raman_active": true, "kinetic_energy": "O 97%"}, {"frequency_cm-1": 372, "symmetry": "Bu (⊥ b)", "relative_intensity": 11, "raman_active": false, "kinetic_energy": "O 92%"}, {"frequency_cm-1": 375, "symmetry": "Au (∥ b)", "relative_intensity": 14, "raman_active": false, "kinetic_energy": "O 94%"}, {"frequency_cm-1": 400, "symmetry": "Bu (⊥ b)", "relative_intensity": 34, "raman_active": false, "kinetic_energy": "O 91%", "motion": "stretches Zn–O"}, {"frequency_cm-1": 420, "symmetry": "Ag", "relative_intensity": null, "raman_active": true, "kinetic_energy": "O 100%", "motion": "stretches Zn–O"}, {"frequency_cm-1": 463, "symmetry": "Au (∥ b)", "relative_intensity": 0, "raman_active": false, "kinetic_energy": "O 93%", "motion": "stretches Zn–O"}, {"frequency_cm-1": 506, "symmetry": "Bu (⊥ b)", "relative_intensity": 64, "raman_active": false, "kinetic_energy": "O 87%", "motion": "stretches Ir–O"}, {"frequency_cm-1": 517, "symmetry": "Au (∥ b)", "relative_intensity": 4, "raman_active": false, "kinetic_energy": "O 89%", "motion": "stretches Ir–O"}, {"frequency_cm-1": 530, "symmetry": "Bu (⊥ b)", "relative_intensity": 87, "raman_active": false, "kinetic_energy": "O 89%", "motion": "stretches Ir–O"}, {"frequency_cm-1": 545, "symmetry": "Au (∥ b)", "relative_intensity": 94, "raman_active": false, "kinetic_energy": "O 91%", "motion": "stretches Ir–O"}, {"frequency_cm-1": 573, "symmetry": "Bu (⊥ b)", "relative_intensity": 100, "raman_active": false, "kinetic_energy": "O 90%", "motion": "stretches Ir–O"}, {"frequency_cm-1": 573, "symmetry": "Ag", "relative_intensity": null, "raman_active": true, "kinetic_energy": "O 100%", "motion": "stretches Ir–O"}, {"frequency_cm-1": 574, "symmetry": "Au (∥ b)", "relative_intensity": 13, "raman_active": false, "kinetic_energy": "O 90%", "motion": "stretches Ir–O"}, {"frequency_cm-1": 577, "symmetry": "Bg", "relative_intensity": null, "raman_active": true, "kinetic_energy": "O 100%", "motion": "stretches Ir–O"}, {"frequency_cm-1": 580, "symmetry": "Bg", "relative_intensity": null, "raman_active": true, "kinetic_energy": "O 100%", "motion": "stretches Ir–O"}, {"frequency_cm-1": 593, "symmetry": "Ag", "relative_intensity": null, "raman_active": true, "kinetic_energy": "O 100%", "motion": "stretches Ir–O"}, {"frequency_cm-1": 633, "symmetry": "Bg", "relative_intensity": null, "raman_active": true, "kinetic_energy": "O 100%", "motion": "stretches Ir–O"}, {"frequency_cm-1": 655, "symmetry": "Ag", "relative_intensity": null, "raman_active": true, "kinetic_energy": "O 100%", "motion": "stretches Ir–O"}]}, "structure": {"cell": {"a": 9.481, "b": 9.604, "c": 6.592, "beta": 92.91}, "sites": [["Sr", "4e", 0, 0.1135, 0.25], ["Sr", "8f", 0.1804, 0.4316, 0.3852], ["Zn", "4e", 0, 0.7463, 0.25], ["Ir", "4c", 0.25, 0.25, 0], ["O", "8f", 0.0564, 0.3447, 0.0268], ["O", "8f", 0.1286, 0.0899, 0.903], ["O", "8f", 0.2339, 0.3197, 0.7148]], "relaxed_in": "r²SCAN", "starting_structure": "a calculated one from the Materials Project"}, "ground_state": {"method": "r²SCAN", "program": "dft", "energy_above_hull_meV_per_atom": 0, "magnetic_order": "ferromagnetic"}, "notes_on_the_results": {"notes": ["In r²SCAN the gap is under 0.3 eV, so the crystal was relaxed again in PBEsol+U, with a U of 2.5 eV on Ir. These results are for that crystal, and the structure that is given is the one from which it began. The new cell is 1.8% smaller, and its gap on the k-mesh is 0.33 eV.", "The second strongest line, at 545 cm⁻¹, is 94% as strong as the strongest, so a small error could make them change places.", "The Born charges, as means over directions and each element's atoms, are 2.69 for Sr, 2.05 for Zn, 2.86 for Ir and −2.16 for O.", "Spin–orbit coupling may invert the bands, and these values, which leave it out, could then be far off.", "The remaining notes are on the crystal's structure and ground state.", "The crystal's relaxation began in space group R-3c with 22 atoms in the primitive cell, and didn't keep that symmetry.", "Without a U, the gap in r²SCAN of a compound with moments on an open d shell can be several times too narrow."]}, "run_times": {"this_property": ["PBEsol+U single point, 8 runs (spin-polarised): from 16 s (44 atoms, 16 k-points) to 48 s (44 atoms, 64 k-points) on 16 vCPUs (AMD EPYC), summing to 3.5 min.", "PBEsol+U search for the lowest filling of the orbitals (44 atoms, 6 k-points, spin-polarised, light settings): 4.3 min on 4 vCPUs (AMD EPYC).", "PBEsol+U relaxation (44 atoms, 36 k-points, spin-polarised, 7 steps): 60 s on 16 vCPUs (AMD EPYC).", "PBEsol+U single point with band energies, 3 runs (22 atoms, 128 k-points, spin-polarised): from 14 s (bands at 15 k-points) to 34 s (bands at 115 k-points) on 16 vCPUs (AMD EPYC), summing to 68 s.", "PBEsol+U DFPT Γ-point phonons, permittivity and Born charges with their ground state (22 atoms, 128 k-points, 360-point k-mesh for the field's response in a reduced basis, spin-polarised): 61 min on 16 vCPUs (AMD EPYC).", "Together these used 18 vCPU-hours."]}}